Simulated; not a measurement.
{"step": "Rh(cod)(Cp)* → Rh(Cp)* + cod*", "covered_by": "(Cp)*, 2 in the cell, or 1.1 a nm²", "abbreviations": {"cod": "1,5-cyclooctadiene, C8H12", "Cp": "cyclopentadienyl, C5H5"}, "face": "Rh(211)", "about": "Part of a network of reactions for the thermal atomic layer deposition of Rh on itself. The slab was cut from the crystal at rev-vdW-DF2's lattice (a = 3.811 Å), and is 8.4 Å thick, with its lowest 50% of atoms held. It has (111) terraces three atoms wide, between (100) steps. In rev-vdW-DF2's tests of this slab with Cl, CO and an adatom, a finer k-mesh than the energies' moved an energy of adsorption by up to 0.02 eV (1.3%), a wider cell (where the site was the same) by 0.006 eV (0.4%), and more held layers by 0.03 eV (1.7%), where the percentages are of those energies' mean size. The clean slab has no moment in rev-vdW-DF2, but r²SCAN+rVV10 has a magnetic state that is 2 meV an atom lower, which isn't used.", "method": "Plane-wave PAW DFT in our DFT code. rev-vdW-DF2 made the structures and vibrations, from starts that learned potentials proposed, and r²SCAN+rVV10, optB88-vdW and RPBE are single points on those structures. optB88-vdW is close kin to rev-vdW-DF2, so their agreement shows little. RPBE has no dispersion, so it binds large fragments too weakly, to the slab and to each other. A star marks what is adsorbed. Energies are electronic, with no zero-point energy unless they say so. PET-MAD ran with D3 dispersion. The slab is Rh120, with its lowest 60 atoms held, in a cell of 1.78 nm² by 27.5 Å, with a dipole correction. Its k-mesh is 2×2 shifted for structures and 2×2 shifted for energies, which are extrapolated from a Gaussian smearing of 0.2 eV. Each energy had a search for lower electronic states. rev-vdW-DF2's also tested for a magnet, and the other methods have spin only where it found one. In a bond or a structure the slab's atoms are marked (s) and the layer's (l), and z is from the slab's highest atom under the layer alone. Atoms count as bonded within 1.22 times the sum of their covalent radii plus 0.1 Å, and hollows of different stacking aren't told apart. Wavenumbers are with the slab held still, so by the reduced mass the stretch of a bond to one of its atoms is too low, by up to about half where that atom is much the lighter. The layer is held still too, so the stretch of a heavy atom's bond to one of its light atoms can be several times too low. The layer's copies are spectators, and whatever the equation names is added to them. Every structure has that same count, which stay whole on the slab but are arranged anew, and its energy is taken against the layer alone, as its own search arranged it, which needn't be the lowest way. What is added can squeeze the spectators into the rest of a small cell, which can cost more than on a wide face at this coverage. Only a metal atom that is added, bare or in a complex, may bond to spectators, and not if one of its ligands is their like. Any other bond to one counts as another species, and so as another step. Whether such a layer would form, or last at a process's temperature, isn't tested here. Each reactant and product is at its lowest found, in a cell of its own with the whole layer. But Rh(cod)(Cp)* was sought by landing the free molecule, so a lower form may lie behind a barrier. A path may pass through such a form, and the values still count from the given one.", "the_layer_alone_in_rev-vdW-DF2": {"copies_by_their_bonds": {"C to 1 Rh (×5)": 2}}, "search": "The learned potential PET-MAD began 64 scans, tried tops in 96 further arrangements of the spectators, and refined the lowest. DFT tried 3 of its lowest paths, and a lower one may exist. Moves between sites, of the spectators too, are taken to be faster than the step.", "known_errors": ["Against 15 barriers of small molecules on Ru, Rh, Ir and NiAl, derived from measurements (three are those of functionals that match molecular beams, one of them RPBE), the mean absolute error was 0.41 eV (46% of the mean size) in rev-vdW-DF2, 0.50 (55%) in r²SCAN+rVV10, 0.35 (39%) in optB88-vdW and 0.16 (18%) in RPBE. On average rev-vdW-DF2 put the 7 from the gas 0.56 eV (77%) too low, the 5 splittings on the surface 0.29 eV (31%) too low and the 3 recombinations 0.28 eV (22%) too high. In rev-vdW-DF2, 29 differences between them of over 0.2 eV (0.87 on average) were 58% off, and 86% had the right sign. So rev-vdW-DF2 missed our pass mark (0.2 eV and 25%, with differences under 50% off and 85% right in sign). RPBE met it. Trends between faces are barely tested. No measured case had a halogen, a precursor or a large ligand, or was on Mo or a silicide.", "In all 26 whole reactions that were checked against tabulated enthalpies (of metal halides, carbonyls and RuO₄), all four methods put the way from the gaseous precursor to the film too far uphill, by a mean 1.6 to 1.9 eV a molecule (47% to 57% of the mean size). Their spread doesn't show this error, and how it's shared among the steps is unknown.", "That check is of clean faces. Among spectators only two values were checked, water's binding among O on Ru and CO's barrier to burning among O on Rh (with 0.44 of a layer, against the measured 0.5), and the mean absolute error was 0.18 eV (20% of the mean size) in rev-vdW-DF2, 0.33 (37%) in r²SCAN+rVV10, 0.18 (21%) in optB88-vdW and 0.27 (30%) in RPBE. These are too few for a pass.", "A lower arrangement may exist. A fragment that is no step's reactant has seldom had such a start.", "Of 161 random states and tops on covered faces, a search twice as long from another seed found one lower by over 0.1 eV for 29 (18%), by 1.12 eV at most, and only a higher one for 25. It found one for 1 of the 2 that had none.", "In 14 random cases with no spin in the narrower cells, VASP's r²SCAN+rVV10 gave the saddles' heights over their two ends within 0.008 eV of this program's on average (1.0% of their mean size), and 0.04 eV at worst."], "outcome": "The top is a saddle that was converged on DFT's forces, with a negative curvature along its mode. DFT relaxations from its two sides gave the structures before and after it. Those could stop at 0.05 eV/Å, so either may be a shelf and no true minimum. It's the highest point of a path of several stages, not all of which DFT followed.", "top_above_the_reactants_eV": {"covered": {"rev-vdW-DF2": 0.63, "r²SCAN+rVV10": 0.71, "optB88-vdW": 0.45, "RPBE": 0.14, "range": "0.57 eV, 118% of their mean size (0.26 eV without RPBE)"}}, "top_above_the_free_molecule_eV": {"covered": {"rev-vdW-DF2": -2.04, "r²SCAN+rVV10": -2.65, "optB88-vdW": -2.09, "RPBE": 1.5, "range": "4.15 eV, 200% of their mean size (0.61 eV without RPBE)", "signs": "differ, but only by RPBE's"}, "clean": {"rev-vdW-DF2": -2.71, "r²SCAN+rVV10": -3.29, "optB88-vdW": -2.7, "RPBE": 0.39}}, "entrance": "PET-MAD pressed the molecule through the layer onto the slab and lifted it off in several ways, and DFT relaxed only the highest point of the lowest one or two, with the height of its centre held and springs that keep its bonds from stretching far, which can raise it. A point whose layer then moved by over 0.8 Å is passed over, so the easiest way in may be lower. It lay 4.5 Å from the slab, and at -0.16 eV against the free molecule in rev-vdW-DF2. So no clear barrier over the gas was seen, but the potential may hide one further in.", "rates": {"about": "By transition-state theory, at kT/h over the highest in free energy of the top and the two sides, with no tunnelling, diffusion or count of equivalent paths. Where two fragments meet, a constant is per site, and is to be multiplied by both coverages. The adsorbate's atoms vibrate harmonically on a rigid slab, with imaginary modes and those under 50 cm⁻¹ raised to that, which understates the entropy of what is loosely bound. They leave out the layer's own vibrations and the entropy of its arrangements. The products apart have no energy here, so no rise to them is counted.", "°C": [200, 300, 400], "forward": {"rev-vdW-DF2_zero_point_change_to_the_top_eV": -0.07, "rev-vdW-DF2_prefactor_over_the_top_at_300_°C_per_s": "4.1e+13", "log10_rate_constant_per_s": {"rev-vdW-DF2": [7.6, 8.7, 9.5], "r²SCAN+rVV10": [6.7, 8.0, 8.9], "optB88-vdW": [9.5, 10.3, 10.9], "RPBE": [12.8, 13.0, 13.1], "range": [6.1, 5.0, 4.2], "range_without_RPBE": [2.8, 2.3, 2.0]}}, "from_the_gas": {"about": "Of an ideal gas that is trapped at every collision, and then either leaves or takes this step, on 15 sites a nm². It assumes a free way to where the path begins, which may be a ready hole in the layer, so the real chance may be orders of magnitude lower.", "collisions_per_site_and_s_at_10_Pa": [4900.0, 4400.0, 4100.0], "log10_chance_per_collision_if_the_way_in_is_free": {"rev-vdW-DF2": [0.0, 0.0, 0.0], "r²SCAN+rVV10": [0.0, 0.0, 0.0], "optB88-vdW": [0.0, 0.0, 0.0], "RPBE": [-20.4, -17.7, -15.9], "range": [20.4, 17.7, 15.9], "range_without_RPBE": [0.0, 0.0, 0.0]}}}, "in_rev-vdW-DF2": {"apart": {"Rh(cod)(Cp)*": "Rh to 5 Rh; C to 1 Rh (×5)"}, "along_the_path": {"before": {"eV_against_the_top_on_the_structures_mesh": -0.19, "parting_Rh1–C12_Å": 2.36, "bonded": "Rh to 5 Rh; C to 1 Rh (×6)"}, "top": {"eV_against_the_top_on_the_structures_mesh": 0.0, "parting_Rh1–C12_Å": 3.11, "bonded": "Rh to 5 Rh; C to 1 Rh (×6)"}, "after": {"eV_against_the_top_on_the_structures_mesh": -1.12, "parting_Rh1–C12_Å": 4.38, "bonded": "Rh to 5 Rh; C to 2 Rh (×2); H to 1 Rh (×2); C to 1 Rh (×6)"}}, "at_the_top": {"bonds_to_the_slab_Å": {"Rh1–Rh(s)": [2.57, 2.58, 2.63, 2.64, 2.65], "C2–Rh(s)": [2.13], "C4–Rh(s)": [2.17], "C22–Rh(s)": [2.04], "C24–Rh(s)": [2.25], "C26–Rh(s)": [2.13], "C30–Rh(s)": [2.21]}, "own_bonds_Å": {"C2–C4": 1.48, "C4–C6": 1.52, "C6–C9": 1.55, "C9–C12": 1.49, "C12–C14": 1.35, "C14–C16": 1.51, "C2–C19": 1.53, "C16–C19": 1.55, "C22–C24": 1.48, "C24–C26": 1.48, "Rh1–C28": 2.08, "C26–C28": 1.49, "C22–C30": 1.48, "C28–C30": 1.48}, "bader_charge_e": -0.44, "bader_charges_e": {"Rh1": 0.09, "C2": -0.1, "C4": -0.1, "C6": 0.04, "C9": 0.05, "C12": -0.07, "C14": -0.07, "C16": 0.03, "C19": 0.05, "C22": -0.1, "C24": -0.09, "C26": -0.09, "C28": -0.1, "C30": -0.1}, "work_function_eV": {"the_layer_alone": 4.41, "with_it": 3.91}, "wavenumbers_cm-1": "40i 59 79 89 101 113 126 134 164 177 179 194 203 246 267 291 298 338 356 388 445 487 519 522 541 594 657 660 698 724 727 741 753 771 773 802 829 842 868 873 880 894 918 922 928 944 955 970 998 1002 1010 1037 1075 1133 1159 1162 1177 1185 1197 1205 1208 1213 1260 1261 1277 1277 1295 1304 1314 1330 1360 1401 1406 1423 1452 1593 2846 2858 2863 2867 2877 2890 2905 2910 2919 2932 2939 2951 2951 2956 2960 2975 3008", "to_the_nearest_spectators_Å": ["C12–H(l) 2.53", "H5–H(l) 2.94"], "structure_Å": "Rh1 0.00 0.00 0.68; C2 -3.72 2.77 1.95; H3 -4.81 2.80 1.76; C4 -3.25 1.37 2.02; H5 -4.09 0.66 1.88; C6 -2.37 0.87 3.17; H7 -2.03 -0.15 2.91; H8 -3.02 0.75 4.06; C9 -1.15 1.73 3.57; H10 -0.39 1.07 4.01; H11 -1.44 2.43 4.37; C12 -0.55 2.51 2.44; H13 0.25 2.03 1.85; C14 -0.94 3.75 2.09; H15 -0.40 4.26 1.27; C16 -2.00 4.55 2.80; H17 -1.63 4.91 3.78; H18 -2.20 5.46 2.20; C19 -3.34 3.80 3.01; H20 -4.15 4.56 3.05; H21 -3.35 3.31 4.00; C22 -0.27 -3.88 1.52; H23 -0.57 -4.66 2.25; C24 1.12 -3.90 1.00; H25 1.72 -4.80 1.22; C26 1.73 -2.57 1.24; H27 2.66 -2.55 1.82; C28 0.64 -1.68 1.74; H29 0.90 -1.03 2.60; C30 -0.60 -2.47 1.81; H31 -1.32 -2.26 2.61; Rh(s) -0.24 1.32 -1.52; Rh(s) 0.30 -1.35 -1.48; Rh(s) 2.19 0.42 -0.72; Rh(s) -2.42 0.87 0.09; Rh(s) -1.79 -1.85 0.06; Rh(s) -3.00 3.44 0.06; Rh(s) -1.42 -4.48 -0.06; Rh(s) 0.84 -4.01 -1.23; Rh(s) 2.66 -2.21 -0.64; H(l) 1.89 3.13 2.70; H(l) -5.71 -1.73 1.34"}}, "notes": ["On the clean face, the reactants are still whole on both sides of the saddle, so it only changes how they're bound.", "In RPBE the reactant lies above the free molecule at this structure, so barriers and rates from that state mean little there."], "doubts": ["Some of these results are doubtful; see the notes after them."], "notes_on_the_results": {"doubts": ["Rh(cod)(Cp)* has a ring that lies on the surface, and holds its Rh by only one carbon, so it's well on the way to splitting.", "Rh(cod)(Cp)* on the clean face has a ring that lies on the slab, and holds its Rh by only one carbon, so it's well on the way to splitting."]}, "run_times": ["a search for a fragment's layers with the learned potential PET-MAD (220 atoms): 8,551 s on 16 vCPUs (AMD EPYC).", "anneals by molecular dynamics, and relaxations with a learned potential, and not DFT (140 atoms): 132 s on one shared H100.", "relaxations with a learned potential, and not DFT (140 atoms): 1 s on one shared H100.", "rev-vdW-DF2 relaxation of a slab in our DFT code, 4 runs (140 atoms): 263 to 925 s each on 16 vCPUs (AMD EPYC).", "rev-vdW-DF2 single point on a slab in our DFT code, with a search for lower electronic states, 3 runs (140 to 171 atoms): 98 to 1,638 s each on 16 vCPUs (AMD EPYC, Intel Xeon).", "a search for a fragment's poses with the learned potential PET-MAD (151 atoms): 1,930 s on 16 vCPUs (Intel Xeon).", "a search for a step's saddles with the learned potential PET-MAD, 2 runs (151 to 171 atoms): 3,404 to 7,905 s each on 16 vCPUs (AMD EPYC, Intel Xeon).", "a search for a fragment's poses among spectators with the learned potential PET-MAD (171 atoms): 2,478 s on 16 vCPUs (AMD EPYC).", "rev-vdW-DF2 search for a saddle and its ends in our DFT code, with the learned potential PET-MAD choosing the steps (171 atoms): 9,459 s on 16 vCPUs (Intel Xeon).", "r²SCAN+rVV10 single point on a slab in our DFT code, with a search for lower electronic states, 2 runs (140 to 171 atoms): 384 to 436 s each on 16 vCPUs (AMD EPYC).", "optB88-vdW single point on a slab in our DFT code, with a search for lower electronic states, 2 runs (140 to 171 atoms): 103 to 212 s each on 16 vCPUs (AMD EPYC, Intel Xeon).", "RPBE single point on a slab in our DFT code, with a search for lower electronic states, 2 runs (140 to 171 atoms): 96 to 218 s each on 16 vCPUs (AMD EPYC, Intel Xeon).", "rev-vdW-DF2 force constants of an adsorbate by finite differences in our DFT code, 6 runs (171 atoms): 2,084 to 6,798 s each on 16 vCPUs (Intel Xeon)."]}